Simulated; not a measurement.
{"formula": "Fe4Ni3Si", "space_group": "Immm", "property": "band gap", "method": {"name": "HSE06, without phonons or spin–orbit coupling", "program": "dft", "known_error": "In our tests HSE06 closed several narrow gaps, of up to 0.3 eV, and an optical one of 0.75 eV. A zero can also be false where the real crystal has a lower symmetry."}, "notes": ["The remaining notes are on the crystal's structure and ground state.", "r²SCAN puts the magnetic metals Cr, Fe and Co too low in energy beside many of their compounds, so one that has been made can seem unstable, most of all where that element is among its competing phases.", "r²SCAN can give a metal moments that are too large, or that the real one lacks, and can choose the wrong order."], "structure": {"cell": {"a": 3.69, "b": 3.318, "c": 14.836}, "sites": [["Fe", "4i", 0, 0, 0.2495], ["Fe", "4j", 0.5, 0, 0.3762], ["Ni", "2a", 0, 0, 0], ["Ni", "4j", 0.5, 0, 0.1178], ["Si", "2c", 0.5, 0.5, 0]], "relaxed_in": "r²SCAN", "starting_structure": "a calculated one from the Alexandria database"}, "values": {"band_gap_eV": 0.0}, "ground_state": {"method": "r²SCAN", "program": "dft", "energy_above_hull_meV_per_atom": 74, "band_gap_eV": 0.0, "magnetic_order": "ferromagnetic"}, "notes_on_the_results": {"notes": ["Neither spin has a gap at the Fermi level in HSE06."]}, "run_times": {"this_property": ["HSE06 single point with band energies (8 atoms, 243 k-points, bands at 13 k-points, spin-polarised): 54 s on 16 vCPUs (AMD EPYC).", "HSE06 single point (8 atoms, 243 k-points, spin-polarised): 46 s on 16 vCPUs (AMD EPYC).", "Together these used 27 vCPU-minutes."]}}